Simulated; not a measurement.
{"formula": "Mg8Pt", "space_group": "I4/mmm", "property": "optical response and colour of a metal", "method": {"name": "r²SCAN", "program": "dft", "known_error": "In our tests on 21 metals, its reflectance near 633 nm missed the measured one by 4 percentage points in the median, but by 19 to 28 in copper, TiN and AuAl₂, and in an earlier test by 38 in VN."}, "notes": ["The spectrum is that of independent particles, without local fields or spin–orbit coupling. The free electrons' damping isn't calculated, but taken as 0.1 eV. The transitions between bands are smeared by 0.1 eV, and their lifetimes, which would smooth peaks and dips, are left out.", "A reflectance is a flat surface's at normal incidence, and the colour is that of its mirror reflection in daylight. They and ε are means over polarisations. The film is free-standing and has that mean ε, and the sunlight is AM1.5G. The sphere is far smaller than the wavelength, and a value for a range is a mean over photon energy.", "The lowest plasmon is taken as the first energy at which ε₁ rises through zero with an ε₂ under 2, or under 5 if that zero is sharp. The strongest peak of energy loss can lie far higher. Over 8 eV ε₁ often grazes zero, so the plasmon can be many eV wide, and another zero could have counted. Its energy hasn't been tested against measurement."], "structure": {"cell": {"a": 9.784, "c": 3.806}, "sites": [["Mg", "8h", 0.3484, 0.3484, 0], ["Mg", "8i", 0.3284, 0, 0], ["Pt", "2a", 0, 0, 0]], "relaxed_in": "r²SCAN", "starting_structure": "a calculated one from the Alexandria database"}, "values": {"unscreened_plasma_energy_of_free_electrons_eV": 6.02, "least_unscreened_plasma_energy_over_polarisations_eV": 5.76, "polarisation_of_plasmon_and_onset": "along c", "lowest_plasmon_eV": 11.55, "interband_onset_eV": null, "reflectance_percent": {"450 nm": 82, "550 nm": 82, "633 nm": 80, "650 nm": 79}, "permittivity_at_633_nm": {"ε1": -26, "ε2": 22}, "interband_ε2": {"0.5 eV": 117, "0.75 eV": 67, "1 eV": 49, "1.25 eV": 33, "1.5 eV": 33, "2 eV": 20, "3 eV": 5.1, "5 eV": 1.7}, "plasmonic_quality_−ε1/ε2_at_633_nm": 1.2, "colour_CIELAB": {"L*": 92, "a*": -1, "b*": 0, "C*": 1}, "sunlight_absorbed_by_an_opaque_piece_percent": 20, "daylight_through_a_10_nm_film_percent": 19, "width_of_hyperbolic_range_eV": 0.0, "absorption_of_a_small_sphere_in_water_um2_per_um3": {"400 to 700 nm": 9.2, "700 to 1350 nm": 2.7}, "mean_interband_ε2_from_800_to_2500_nm": 54}, "ground_state": {"method": "r²SCAN", "program": "dft", "energy_above_hull_meV_per_atom": 68, "magnetic_order": "none"}, "notes_on_the_results": {"notes": ["The free electrons' plasma energy is 6.02 eV (5.8 across c and 6.5 along c). The plasmon is given for light polarised along c, where the crystal conducts best. With the transitions between bands, the lowest plasmon lies at 11.55 eV, where that polarisation's ε₁ rises through zero and ε₂, with the free electrons' part, is 0.46.", "For light polarised along c, the ε₂ of the transitions between bands is already over 1 at 0.3 eV, the lowest energy that is looked at, so no onset is given. A clear window, in which it stays under 1 just above the plasmon, is looked for only where the plasmon lies under 5 eV.", "The absorption of a small sphere of it in water has no strong, clear peak between 0.5 and 5 eV, but rises to 297 μm² per μm³ by 5 eV. The sphere's plasmon needs ε₁ near −3.5 and a small ε₂."]}, "run_times": {"this_property": ["r²SCAN single point with independent-particle optics (9 atoms, 375 k-points, 109 bands, k·p interpolation between the k-points): 88 s on 4 vCPUs (Intel Xeon)."]}}